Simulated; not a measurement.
{"formula": "Nb5Cu", "space_group": "Cmmm", "property": "orbital make-up of the electronic states", "method": {"name": "r²SCAN, with Löwdin's projections of the states", "program": "our DFT code", "known_error": "In our tests on 61 crystals, our DFT code and VASP agreed within 0.05 eV on a centre and 1 point on a share nine times in ten, but another choice of orbitals often changes a share by 10 to 60% of itself, and typically moves a centre by 0.1 eV, or by 0.3 for an early metal's d and 0.7 for a metal's p."}, "notes": ["Our DFT code projects the states on free atoms' orbitals, made orthogonal by Löwdin's method, and our own script averages over energy, so counts and shares are approximate.", "A shell's centre is the mean energy of the middle 80% of its filled states, over all its element's atoms, and its marks are the means around their 10% and 90% points. Its count includes its share of the bonds, so a formally empty shell has one too.", "Energies are from the Fermi level, and states are counted down to −12 eV, or −17 for Nb 4d. A shell may have gaps between its marks, so its centre is a mean and needn't be a level. Weight in a distant band can pull a mark far out, and the centre too.", "Densities of states are of both spins, and are converged to about 5%, except beside narrow peaks and in dips. Those at the Fermi level are averaged over about 0.1 eV, so beside a steep edge they take in its tail.", "The rest of the states lies in shells that aren't named, such as most elements' outer s, or in no orbital, as between the atoms. Most metals' empty p shells aren't projected on, so their neighbours' counts and shares take in part of that weight."], "caution": "The crystal's structure or ground state is in some doubt; see the notes after the results.", "structure": {"cell": {"a": 4.527, "b": 13.37, "c": 3.373}, "sites": [["Nb", "2a", 0, 0, 0], ["Nb", "4i", 0, 0.3346, 0], ["Nb", "4j", 0, 0.1614, 0.5], ["Cu", "2c", 0.5, 0, 0.5]], "relaxed_in": "r²SCAN", "starting_structure": "a calculated one from the Alexandria database"}, "values": {"filled_shells": {"Nb 4d": {"electrons_per_atom": 4.3, "centre_eV": -1.85, "lower_mark_eV": -3.8, "upper_mark_eV": -0.4}, "Cu 3d": {"electrons_per_atom": 9.6, "centre_eV": -3.32, "lower_mark_eV": -3.9, "upper_mark_eV": -2.0}}, "states_at_the_fermi_level_per_eV_per_atom": 1.04, "mean_states_per_eV_per_atom_in_ranges_from_the_fermi_level": {"−1.5 to 0 eV": 1.21, "−0.3 to 0 eV": 1.02, "0 to 0.3 eV": 1.04, "0 to 1.5 eV": 0.71}, "shares_at_the_fermi_level_percent": {"Nb 4d": 82, "Cu 3d": 4, "the rest": 14}, "states_at_the_fermi_level_per_eV_per_atom_of_its_element": {"Nb 4d": 1.03, "Cu 3d": 0.24}}, "ground_state": {"method": "r²SCAN", "program": "our DFT code", "energy_above_hull_meV_per_atom": 71, "magnetic_order": "none"}, "notes_on_the_results": {"notes": ["Within 1.5 eV of the Fermi level the density of states, per eV and atom and averaged over about 0.1 eV, is highest (1.40) at −1.30 eV. Within 1.5 eV of the Fermi level it is lowest (0.58) at +1.20 eV.", "The remaining notes are on the crystal's structure and ground state.", "Another structure of this formula, one from Alexandria in space group P4/mmm, lies 21 meV per atom below the crystal."]}, "run_times": {"this_property": ["Our DFT code, r²SCAN single point with density of states (6 atoms, 704 k-points, 4,275-point k-mesh for the density of states): 25 s on 16 vCPUs (AMD EPYC)."]}}